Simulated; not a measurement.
{"subject": "Diffusion of Ti in place of Al, with one Al vacancy, along the (101)[010] symmetric tilt boundary of CuAl2 (θ phase)", "series": ["Vacancies, alone or with a guest, diffusing along the (101)[010] symmetric tilt boundary of CuAl2 (θ phase), in which the moving element changes", "Diffusion of Ti in place of Al, with one Al vacancy, along grain boundaries of CuAl2 (θ phase), in which the boundary changes"], "method": "Plane-wave PAW r²SCAN, at a cutoff of 450 eV, with no spin–orbit coupling, zero-point energy, tunnelling or entropy. The periodic cell has 168 sites and one defect, 9.8 Å from its images. Its size is fixed, as are the atoms at its second boundary, 13.3 Å away. The perfect crystal's cell has 96 sites, and meshes that are about as dense. A learned potential proposed the defect's forms and the hops between them, some of several atoms at once, within about 4.5 Å of the boundary. An optimiser of ours then relaxed on r²SCAN's forces the forms that might be lowest, and the forms and saddles of the lowest routes, aiming at 0.03 eV/Å, on 4 k-points and with a Gaussian smearing of 0.25 eV. It passed by those of the host's hops that the potential, corrected by the case's DFT results, put about 0.3 eV or more under their route's top. Hops in which atoms pass from site to site in a ring round the cell, or that take an antisite about half its width from the rest of the defect, were left out. Each relaxed hop was traced from end to end, in steps that move no atom by more than about 1 Å, so a short one may have no points but its ends and its top. No frequencies were calculated. Each energy is a single point on 23 k-points, with a search for lower electronic states, extrapolated from a smearing of 0.15 eV. There the program solves a few k-points and interpolates to the rest, and the search's trials take a coarser mesh. The other methods are such single points on r²SCAN's deciding structures, on 23 k-points, scaled to their own volume of CuAl2: PBEsol (360 eV, lengths × 1.0011) and RPBE (360 eV, lengths × 1.0199). Lengths, charges and moments are r²SCAN's. A route is a chain of hops that carries Ti on without end, at least partly along the named direction, and its migration barrier is its highest point over that defect's lowest form. A guest and its vacancy or extra atom travel together, within about half the cell's width, so routes on which they part are left out. Of the host's atoms only Al was sent from site to site, so forms and routes with antisites weren't sought, though any that turned up count. They could raise or lower the barrier. Each migration barrier counts from the lowest state in its own cell, so where the boundary binds the mover it can have a higher one than the crystal and still carry more.", "known_errors": "In random cases without a gap, a second search, twice as hard and on another potential, changed the easiest direction's value by 0.03 eV on average (2% of the mean value), and by over 0.1 eV in 4 of 32, and the other direction's by 0.02 eV on average (1% of the mean value), and by over 0.1 eV in 3 of 32. In tests, mostly of metals' grain boundaries, a new search in a cell of about twice the area changed the easiest direction's value by 0.15 eV on average (8% of the mean value), and by over 0.1 eV in 7 of 12, and the other direction's by 0.13 eV on average (6% of the mean value), and by over 0.1 eV in 3 of 11. One ordered boundary or interface at 0 K isn't a real one, which is more disordered and has many routes. ", "lab_check": "Too few measurements could be compared to pass or fail our migration barriers in conducting compounds. The mean error of r²SCAN was 1.56 eV for 3 loosely measured activation energies of guests in films of TiN (205% of their size, with all of ours too high). Such measurements disagree widely, and a film may have open gaps between its grains.", "clean_boundary": {"method": "r²SCAN", "crystal": "θ phase", "disorientation_deg": 77.37, "energy_J_m2": 0.232, "excess_volume_A": 0.16, "work_of_separation_J_m2": 2.21, "roomiest_hole_radius_A": 1.97, "roomiest_hole_radius_in_the_bulk_A": 1.85, "repeat_in_coincidence_cells": 1, "found_by": "A search of 2,770 trials on interatomic potentials, ranked by the learned PET-MAD, varied the grains' slide, the boundary's number of atoms and its repeat, at the crystal's composition. r²SCAN relaxed the lowest candidates, and this is the lowest of those that ended soundly, or the simplest that ties with it. Another form lies within 3% of its energy."}, "in_the_perfect_crystal": [{"defect": "Ti in place of Al, with one Al vacancy", "searched": {"PET-MAD": {"starts": 122, "forms": 30, "paths": 49}, "r²SCAN": {"forms": 7, "paths": 4, "further_tops_looked_at": 4}}, "forms": [{"form": "A", "Ti": {"neighbours_A": {"Al": [2.81, 2.81, 2.81, 2.81, 2.92, 2.93, 3.57, 3.58, 3.59, 3.6], "Cu": [3.18, 3.18, 3.18, 3.18, 3.18, 3.18, 3.19, 3.19]}, "next_atom_beyond_those_A": 4.41, "Voronoi_volume_A3": 19.4, "from_the_nearest_Al_site_A": 1.35, "Bader_charge_e": 1.19, "moment_muB": -0.0}, "emptiest_Al_site_before_it_was_emptied": {"neighbours_A": {"Cu": [2.56, 2.56, 2.56, 2.56], "Al": [2.7, 2.85, 2.85, 3.07, 3.07, 3.07, 3.07, 3.19, 3.19, 3.19, 3.19]}, "next_atom_beyond_those_A": 4.24, "Voronoi_volume_A3": 15.6}, "nearest_atom_to_that_site_now_A": 1.36, "Ti_to_that_A": 1.36, "over_the_lowest_form_eV": {"r²SCAN": 0.0}}, {"form": "B", "Ti": {"neighbours_A": {"Cu": [2.59, 2.6, 2.68, 2.69], "Al": [2.75, 2.87, 2.93, 2.93, 3.06, 3.07, 3.16, 3.16, 3.2, 3.2]}, "next_atom_beyond_those_A": 4.12, "Voronoi_volume_A3": 17.2, "from_the_nearest_Al_site_A": 0.17, "Bader_charge_e": 1.18, "moment_muB": 0.0}, "emptiest_Al_site_before_it_was_emptied": {"neighbours_A": {"Cu": [2.56, 2.56, 2.56, 2.56], "Al": [2.7, 2.85, 2.85, 3.07, 3.07, 3.07, 3.07, 3.19, 3.19, 3.19, 3.19]}, "next_atom_beyond_those_A": 4.24, "Voronoi_volume_A3": 15.6}, "nearest_atom_to_that_site_now_A": 2.58, "Ti_to_that_A": 2.69, "over_the_lowest_form_eV": {"r²SCAN": 0.83}}], "main_hops": [{"hop": 1, "between_forms": ["B", "one that isn't listed"], "atoms_that_move_A": [["Al", 2.65]], "Al_at_the_top": {"neighbours_A": {"Cu": [2.34, 2.34]}, "next_atom_beyond_those_A": 2.77, "Voronoi_volume_A3": 19.1, "Bader_charge_e": 1.19, "moment_muB": 0.0}, "top_over_the_lowest_form_eV": {"r²SCAN": 1.46}}, {"hop": 2, "between_forms": ["B", "B"], "atoms_that_move_A": [["Ti", 2.52]], "Ti_at_the_top": {"neighbours_A": {"Cu": [2.44, 2.44], "Al": [2.78, 2.78, 2.79, 2.79]}, "next_atom_beyond_those_A": 3.2, "Voronoi_volume_A3": 18.6, "Bader_charge_e": 1.17, "moment_muB": 0.86}, "top_over_its_two_ends_eV": {"r²SCAN": [0.67, 0.67]}, "top_over_the_lowest_form_eV": {"r²SCAN": 1.5}}], "lowest_route_in_any_direction": {"hops_in_a_repeat": 9, "repeat_A": 4.87, "highest_hop": 2, "migration_barrier_eV": {"r²SCAN": 1.5, "PBEsol": 1.39, "RPBE": 1.33}}}], "at_the_boundary": [{"defect": "Ti in place of Al, with one Al vacancy", "searched": {"PET-MAD": {"starts": 579, "forms": 197, "paths": 248}, "r²SCAN": {"forms": 18, "paths": 10, "further_tops_looked_at": 8}}, "forms": [{"form": "A", "Ti": {"height_A": 2.83, "neighbours_A": {"Al": [2.81, 2.84, 2.85, 2.96, 2.97, 3.02, 3.17, 3.44, 3.61, 3.63], "Cu": [3.09, 3.14, 3.16, 3.18, 3.21, 3.22, 3.26, 3.33]}, "next_atom_beyond_those_A": 4.42, "Voronoi_volume_A3": 19.6, "from_the_nearest_Al_site_A": 1.27, "moment_muB": 0.6}, "emptiest_Al_site_before_it_was_emptied": {"height_A": 3.5, "neighbours_A": {"Cu": [2.53, 2.54, 2.55, 2.55], "Al": [2.66, 2.83, 2.84, 3.08, 3.08, 3.09]}, "next_atom_beyond_those_A": 3.17, "Voronoi_volume_A3": 15.7}, "nearest_atom_to_that_site_now_A": 1.39, "Ti_to_that_A": 1.39, "over_the_lowest_form_eV": {"r²SCAN": 0.0}}, {"form": "B", "Ti": {"height_A": 2.38, "neighbours_A": {"Cu": [2.61, 2.67, 2.73, 2.74], "Al": [2.68, 2.69, 2.81, 2.92, 2.96, 2.98, 3.12, 3.15, 3.27, 3.28]}, "next_atom_beyond_those_A": 3.49, "Voronoi_volume_A3": 16.0, "from_the_nearest_Al_site_A": 0.11, "moment_muB": 0.0}, "emptiest_Al_site_before_it_was_emptied": {"height_A": 2.37, "neighbours_A": {"Cu": [2.5, 2.55, 2.66, 2.66], "Al": [2.66, 2.68, 2.83, 2.99, 3.0, 3.08]}, "next_atom_beyond_those_A": 3.17, "Voronoi_volume_A3": 15.8}, "nearest_atom_to_that_site_now_A": 2.39, "Ti_to_that_A": 4.98, "over_the_lowest_form_eV": {"r²SCAN": 0.41}}, {"form": "C", "Ti": {"height_A": 3.46, "neighbours_A": {"Cu": [2.57, 2.58, 2.63, 2.64], "Al": [2.73, 2.84, 2.98, 3.02, 3.02, 3.15, 3.16, 3.19, 3.2, 3.28]}, "next_atom_beyond_those_A": 4.17, "Voronoi_volume_A3": 17.0, "from_the_nearest_Al_site_A": 0.16, "moment_muB": 0.0}, "emptiest_Al_site_before_it_was_emptied": {"height_A": 2.37, "neighbours_A": {"Cu": [2.5, 2.55, 2.66, 2.66], "Al": [2.66, 2.68, 2.83, 2.99, 3.0, 3.08]}, "next_atom_beyond_those_A": 3.17, "Voronoi_volume_A3": 15.8}, "nearest_atom_to_that_site_now_A": 2.43, "Ti_to_that_A": 2.68, "over_the_lowest_form_eV": {"r²SCAN": 0.81}}], "main_hops": [{"hop": 1, "between_forms": ["C", "B"], "atoms_that_move_A": [["Al", 2.79], ["Ti", 2.75]], "Ti_at_the_top": {"height_A": 2.89, "neighbours_A": {"Cu": [2.43, 2.44]}, "next_atom_beyond_those_A": 2.76, "Voronoi_volume_A3": 18.2, "moment_muB": 0.61}, "top_over_its_two_ends_eV": {"r²SCAN": [0.46, 0.87]}, "top_over_the_lowest_form_eV": {"r²SCAN": 1.28}}], "lowest_route_along_[010]": {"hops_in_a_repeat": 13, "repeat_A": {"[010]": 3.0, "[-101]": 3.84}, "highest_hop": 1, "migration_barrier_eV": {"r²SCAN": 1.28, "PBEsol": 1.14, "RPBE": 1.12}}, "lowest_route_along_[-101]": {"hops_in_a_repeat": 13, "repeat_A": {"[010]": 3.0, "[-101]": 3.84}, "highest_hop": 1, "migration_barrier_eV": {"r²SCAN": 1.28, "PBEsol": 1.14, "RPBE": 1.12}}}], "result": {"in the perfect crystal": {"migration_barrier_eV": {"r²SCAN": 1.5, "PBEsol": 1.39, "RPBE": 1.33}}, "along [010]": {"migration_barrier_eV": {"r²SCAN": 1.28, "PBEsol": 1.14, "RPBE": 1.12}}, "along [-101]": {"migration_barrier_eV": {"r²SCAN": 1.28, "PBEsol": 1.14, "RPBE": 1.12}}, "segregation_energy_eV_negative_if_bound": {"r²SCAN": -0.07, "PBEsol": -0.06, "RPBE": -0.05}, "easiest_top_over_the_lowest_state_in_the_perfect_crystal_eV": {"r²SCAN": 1.21, "PBEsol": 1.08, "RPBE": 1.07}, "easiest_direction_less_the_perfect_crystal_eV": {"r²SCAN": -0.22, "PBEsol": -0.24, "RPBE": -0.21}, "agreement": "The methods agree on the sign. In r²SCAN, PBEsol and RPBE the migration barrier is lower along the boundary. They span 0.03 eV, or 12% of the largest.", "with_the_segregation_energy_counted": {"about": "That difference plus the segregation energy is the change in the activation energy of the flux that this defect carries, while it's dilute and in equilibrium with the perfect crystal. A strongly bound one soon fills its sites, and then gains less. Another defect may carry more.", "easiest_direction_less_the_perfect_crystal_eV": {"r²SCAN": -0.28, "PBEsol": -0.31, "RPBE": -0.26}, "agreement": "The methods agree on the sign. In r²SCAN, PBEsol and RPBE that flux has a lower activation energy along the boundary. They span 0.05 eV, or 16% of the largest."}, "log10_rates": {"about": "The common logarithm of (kT/h) exp(−E/kT), per second, with that migration barrier as E. The prefactor is assumed, and entropies and correlation are left out, so it may be off by a few powers of ten. It's for a defect that is already there.", "at_100_C": {"easiest direction": {"r²SCAN": -4.4, "PBEsol": -2.5, "RPBE": -2.2, "spread": 2.2}, "perfect crystal": {"r²SCAN": -7.4, "PBEsol": -5.9, "RPBE": -5.1, "spread": 2.3}}, "at_400_C": {"easiest direction": {"r²SCAN": 3.6, "PBEsol": 4.6, "RPBE": 4.8, "spread": 1.2}, "perfect crystal": {"r²SCAN": 1.9, "PBEsol": 2.7, "RPBE": 3.2, "spread": 1.3}}}}, "structures": {"of": "Ti in place of Al, with one Al vacancy, at the boundary, relaxed in r²SCAN", "cell_A": [[9.0021, -3.8423, 0.0], [6.0014, 7.6847, 0.0], [0.0, 0.0, 26.5595]], "boundary_at_z_A": 13.28, "symbols": "Cu Cu Cu Cu Cu Cu Cu Cu Cu Cu Cu Cu Al Al Al Al Al Al Al Al Al Al Al Al Al Al Al Al Cu Cu Cu Cu Cu Cu Cu Cu Cu Cu Cu Cu Cu Cu Cu Cu Cu Cu Cu Cu Cu Cu Cu Cu Cu Cu Cu Cu Cu Cu Cu Cu Cu Cu Cu Cu Cu Cu Cu Cu Cu Cu Cu Cu Al Al Al Al Al Al Al Al Al Al Al Al Al Al Al Al Al Al Al Al Al Al Al Al Al Al Al Al Al Al Al Al Al Al Al Al Al Al Al Al Al Al Al Al Al Al Al Al Al Al Al Al Al Al Al Al Al Al Al Al Al Al Al Al Al Al Al Al Al Al Al Al Al Al Al Al Al Al Al Al Al Al Al Al Al Al Al Al Al Al Al Al Al Al Ti", "lowest_form_A": [[0.04, 6.2, 0.0], [-0.03, 0.06, 1.96], [-0.03, 0.06, 24.6], [6.04, 6.2, 0.0], [5.97, 0.06, 1.96], [5.97, 0.06, 24.6], [3.04, 10.04, 0.0], [2.97, 3.9, 1.96], [2.97, 3.9, 24.6], [9.04, 10.04, 0.0], [8.97, 3.9, 1.96], [8.97, 3.9, 24.6], [1.08, 3.94, 0.0], [-2.0, 4.81, 0.0], [-0.94, 2.45, 1.57], [-0.94, 2.45, 24.99], [7.08, 3.94, 0.0], [4.01, 4.81, 0.0], [5.07, 2.45, 1.57], [5.07, 2.45, 24.99], [4.08, 7.78, 0.0], [1.0, 8.65, 0.0], [2.07, 6.29, 1.57], [2.07, 6.29, 24.99], [10.08, 7.78, 0.0], [7.01, 8.65, 0.0], [8.07, 6.29, 1.57], [8.07, 6.29, 24.99], [0.01, 1.58, 3.82], [0.03, 3.07, 5.72], [0.05, 4.55, 7.64], [0.07, 6.05, 9.48], [0.01, 7.65, 11.33], [-0.15, 1.5, 13.25], [-0.02, 7.64, 15.24], [-0.03, 6.1, 17.08], [-0.02, 4.6, 18.97], [-0.02, 3.1, 20.85], [-0.02, 1.59, 22.74], [6.02, 1.58, 3.83], [6.03, 3.06, 5.72], [6.04, 4.56, 7.59], [6.04, 6.07, 9.47], [6.0, 7.7, 11.3], [5.91, 1.49, 13.27], [5.99, 7.65, 15.22], [5.96, 6.1, 17.07], [5.96, 4.6, 18.96], [5.97, 3.1, 20.85], [5.98, 1.59, 22.74], [3.01, 5.42, 3.82], [3.02, 6.91, 5.7], [3.03, 8.42, 7.58], [3.06, 9.91, 9.48], [3.05, 11.4, 11.33], [2.92, 5.35, 13.27], [3.01, 11.48, 15.22], [2.98, 9.94, 17.08], [2.97, 8.44, 18.96], [2.97, 6.94, 20.85], [2.98, 5.43, 22.74], [9.01, 5.42, 3.82], [9.03, 6.91, 5.72], [9.05, 8.42, 7.6], [9.01, 9.95, 9.49], [9.09, 11.49, 11.3], [8.92, 5.36, 13.28], [8.95, 11.44, 15.14], [8.96, 9.94, 17.04], [8.97, 8.45, 18.95], [8.97, 6.94, 20.85], [8.98, 5.44, 22.74], [-0.9, 5.42, 2.37], [0.97, 3.92, 3.52], [-2.03, 3.08, 4.2], [-0.92, 5.4, 5.4], [2.07, 4.56, 6.05], [-1.93, 3.08, 7.38], [1.0, 2.21, 7.91], [2.09, 4.58, 9.12], [1.98, 0.03, 9.81], [0.94, 5.33, 11.74], [-1.08, 3.8, 13.15], [1.77, 2.93, 13.05], [0.83, 5.24, 14.8], [0.88, 2.27, 15.55], [-0.98, 3.75, 16.78], [2.0, 4.59, 17.4], [0.93, 2.26, 18.63], [-2.07, 3.1, 19.32], [2.02, 4.59, 20.5], [-0.98, 5.44, 21.18], [-2.06, 3.09, 22.38], [0.96, 3.93, 23.05], [-0.91, 5.43, 24.19], [5.11, 5.42, 2.37], [6.97, 3.92, 3.52], [3.97, 3.07, 4.19], [5.07, 5.41, 5.38], [8.08, 4.56, 6.06], [4.0, 3.06, 7.26], [7.02, 2.21, 7.93], [8.08, 4.57, 9.11], [5.13, 3.68, 9.8], [7.09, 1.99, 10.88], [6.92, 5.3, 11.71], [4.88, 3.76, 13.28], [7.84, 3.0, 13.27], [6.9, 5.27, 14.84], [6.87, 2.26, 15.66], [4.98, 3.77, 16.75], [8.01, 4.61, 17.45], [6.93, 2.25, 18.64], [3.92, 3.1, 19.29], [8.01, 4.6, 20.5], [5.02, 5.44, 21.17], [3.94, 3.09, 22.38], [6.96, 3.92, 23.05], [5.09, 5.43, 24.19], [2.11, 9.27, 2.37], [3.97, 7.76, 3.51], [0.97, 6.92, 4.18], [2.07, 9.26, 5.38], [5.07, 8.42, 6.04], [0.99, 6.9, 7.25], [3.99, 6.06, 7.9], [5.07, 8.4, 9.07], [2.04, 7.61, 9.78], [3.94, 6.07, 10.89], [3.85, 9.02, 11.7], [1.85, 7.6, 13.33], [4.92, 6.78, 13.26], [3.89, 9.1, 14.85], [3.86, 6.08, 15.6], [2.0, 7.61, 16.76], [5.01, 8.45, 17.45], [3.92, 6.09, 18.63], [0.93, 6.94, 19.31], [5.02, 8.44, 20.51], [2.02, 9.28, 21.17], [0.94, 6.93, 22.38], [3.95, 7.77, 23.05], [2.09, 9.28, 24.19], [8.11, 9.26, 2.37], [9.98, 7.76, 3.52], [6.98, 6.92, 4.18], [8.07, 9.26, 5.38], [11.11, 8.38, 6.07], [7.0, 6.91, 7.25], [10.01, 6.07, 7.92], [11.07, 8.42, 9.14], [9.9, 6.11, 10.89], [9.91, 9.07, 11.71], [7.86, 7.62, 13.23], [10.93, 6.75, 13.28], [9.88, 9.08, 14.8], [9.88, 6.1, 15.64], [8.0, 7.61, 16.75], [11.01, 8.45, 17.44], [9.93, 6.1, 18.64], [6.93, 6.94, 19.3], [11.02, 8.44, 20.5], [8.02, 9.28, 21.17], [6.94, 6.93, 22.38], [9.96, 7.77, 23.04], [8.09, 9.28, 24.19], [-0.03, 2.98, 10.44]], "top_of_the_easiest_route_A": [[0.04, 6.2, 0.0], [-0.03, 0.06, 1.96], [-0.03, 0.06, 24.6], [6.04, 6.2, 0.0], [5.97, 0.06, 1.96], [5.97, 0.06, 24.6], [3.04, 10.04, 0.0], [2.97, 3.9, 1.96], [2.97, 3.9, 24.6], [9.04, 10.04, 0.0], [8.97, 3.9, 1.96], [8.97, 3.9, 24.6], [1.08, 3.94, 0.0], [-2.0, 4.81, 0.0], [-0.94, 2.45, 1.57], [-0.94, 2.45, 24.99], [7.08, 3.94, 0.0], [4.01, 4.81, 0.0], [5.07, 2.45, 1.57], [5.07, 2.45, 24.99], [4.08, 7.78, 0.0], [1.0, 8.65, 0.0], [2.07, 6.29, 1.57], [2.07, 6.29, 24.99], [10.08, 7.78, 0.0], [7.01, 8.65, 0.0], [8.07, 6.29, 1.57], [8.07, 6.29, 24.99], [0.02, 1.62, 3.82], [0.05, 3.13, 5.73], [0.08, 4.65, 7.6], [0.26, 6.29, 9.3], [0.05, 7.58, 11.28], [-0.12, 1.48, 13.28], [-0.1, 7.5, 15.16], [-0.07, 6.03, 17.07], [-0.05, 4.55, 18.96], [-0.04, 3.06, 20.85], [-0.02, 1.57, 22.74], [6.02, 1.6, 3.82], [6.03, 3.08, 5.73], [6.04, 4.59, 7.6], [6.02, 6.08, 9.48], [6.02, 7.68, 11.32], [5.84, 1.36, 13.29], [5.96, 7.59, 15.23], [5.94, 6.04, 17.08], [5.95, 4.54, 18.96], [5.96, 3.06, 20.85], [5.98, 1.57, 22.74], [3.04, 5.45, 3.81], [3.08, 6.97, 5.69], [3.09, 8.53, 7.56], [3.08, 10.0, 9.5], [2.77, 11.33, 11.42], [2.9, 5.28, 13.27], [2.95, 11.39, 15.25], [2.93, 9.86, 17.08], [2.95, 8.39, 18.97], [2.96, 6.9, 20.85], [2.98, 5.41, 22.74], [9.02, 5.45, 3.81], [9.03, 6.95, 5.71], [9.06, 8.45, 7.6], [9.0, 9.95, 9.49], [9.09, 11.44, 11.32], [8.84, 5.22, 13.28], [8.97, 11.4, 15.22], [8.95, 9.88, 17.09], [8.96, 8.39, 18.97], [8.96, 6.9, 20.85], [8.98, 5.41, 22.74], [-0.89, 5.43, 2.37], [0.99, 3.95, 3.52], [-2.01, 3.11, 4.18], [-0.91, 5.45, 5.36], [2.1, 4.62, 6.05], [-1.92, 3.19, 7.39], [1.0, 2.27, 7.9], [2.09, 4.59, 9.1], [0.52, 2.55, 10.78], [0.98, 5.25, 11.69], [-1.13, 3.74, 13.13], [1.92, 2.83, 13.21], [0.81, 5.12, 14.81], [0.86, 2.21, 15.62], [-1.03, 3.69, 16.78], [1.98, 4.55, 17.42], [0.91, 2.2, 18.64], [-2.09, 3.04, 19.32], [2.0, 4.56, 20.5], [-0.99, 5.41, 21.18], [-2.07, 3.07, 22.38], [0.95, 3.91, 23.05], [-0.91, 5.43, 24.19], [5.12, 5.43, 2.36], [6.98, 3.93, 3.52], [3.98, 3.1, 4.19], [5.09, 5.44, 5.37], [8.06, 4.62, 6.04], [4.0, 3.12, 7.28], [7.04, 2.27, 7.91], [8.08, 4.64, 9.11], [5.25, 3.58, 9.88], [6.89, 5.25, 11.71], [4.88, 3.67, 13.28], [7.75, 2.81, 13.05], [6.82, 5.16, 14.83], [6.86, 2.16, 15.56], [5.0, 3.69, 16.75], [7.98, 4.53, 17.42], [6.91, 2.2, 18.64], [3.91, 3.05, 19.31], [8.01, 4.56, 20.5], [5.01, 5.41, 21.18], [3.93, 3.06, 22.38], [6.95, 3.91, 23.05], [5.09, 5.42, 24.19], [2.11, 9.28, 2.37], [3.99, 7.79, 3.5], [1.0, 6.95, 4.17], [2.08, 9.3, 5.36], [5.11, 8.48, 6.04], [1.07, 7.02, 7.14], [4.01, 6.11, 7.89], [5.08, 8.44, 9.09], [2.16, 7.7, 9.75], [3.93, 6.04, 10.88], [3.86, 9.05, 11.72], [1.84, 7.53, 13.34], [4.9, 6.75, 13.26], [3.86, 9.03, 14.82], [3.85, 6.03, 15.62], [1.96, 7.52, 16.75], [4.99, 8.39, 17.45], [3.9, 6.04, 18.64], [0.9, 6.89, 19.3], [5.0, 8.4, 20.51], [2.01, 9.25, 21.18], [0.93, 6.9, 22.38], [3.95, 7.75, 23.05], [2.09, 9.27, 24.19], [8.11, 9.28, 2.37], [9.98, 7.78, 3.51], [6.99, 6.95, 4.18], [8.08, 9.29, 5.38], [11.11, 8.4, 6.06], [6.99, 6.95, 7.26], [10.03, 6.12, 7.92], [11.07, 8.46, 9.15], [8.01, 7.66, 9.79], [9.84, 6.02, 10.93], [9.84, 9.02, 11.74], [7.83, 7.52, 13.33], [10.83, 6.62, 13.35], [9.85, 9.01, 14.85], [9.79, 5.98, 15.68], [7.96, 7.56, 16.78], [10.99, 8.38, 17.46], [9.89, 6.03, 18.64], [6.91, 6.89, 19.31], [11.01, 8.4, 20.51], [8.02, 9.26, 21.18], [6.93, 6.9, 22.38], [9.95, 7.75, 23.05], [8.09, 9.27, 24.19], [-1.42, 4.89, 10.39]]}, "run_times": ["search for forms and paths on the learned potential PET-MAD (167 atoms): 2,281 s on 16 vCPUs (Intel Xeon 6975P-C).", "r²SCAN relaxations of forms, paths and saddles in the DFT code, 16 runs (167 atoms): 12 to 137 s each on one H100.", "force constants on the learned potential PET-MAD, from which DFT's optimiser starts, 11 runs (167 atoms): 67 to 255 s each on 8 vCPUs (AMD EPYC 9755).", "search for forms and paths on the learned potential PET-MAD, 16 runs (95 to 167 atoms): 3 to 686 s each on 8 vCPUs (AMD EPYC, AMD EPYC 9755, Intel Xeon).", "r²SCAN single point, with a search for lower electronic states, in the DFT code, 8 runs (95 to 167 atoms): 19 to 84 s each on one H100.", "PBEsol stresses of the perfect crystal, for its lattice, in the DFT code (6 atoms): 51 s on 16 vCPUs (AMD EPYC).", "PBEsol single point, with a search for lower electronic states, in the DFT code, 5 runs (95 to 167 atoms): 15 to 23 s each on one H100.", "RPBE stresses of the perfect crystal, for its lattice, in the DFT code (6 atoms): 49 s on 16 vCPUs (AMD EPYC).", "RPBE single point, with a search for lower electronic states, in the DFT code, 5 runs (95 to 167 atoms): 16 to 31 s each on one H100.", "r²SCAN single point, with a search for lower electronic states, in the DFT code (168 atoms): 33 s on one H200.", "PBEsol single point, with a search for lower electronic states, in the DFT code (168 atoms): 17 s on one H200.", "RPBE single point, with a search for lower electronic states, in the DFT code (168 atoms): 19 s on one H200.", "r²SCAN relaxations of forms, paths and saddles in the DFT code, 15 runs (95 atoms): 199 to 2,107 s each on 8 vCPUs (AMD EPYC, AMD EPYC 9755, Intel Xeon, Intel Xeon 6975P-C).", "r²SCAN single point, with a search for lower electronic states, in the DFT code (96 atoms): 247 s on 8 vCPUs (AMD EPYC).", "PBEsol single point, with a search for lower electronic states, in the DFT code (96 atoms): 120 s on 8 vCPUs (AMD EPYC).", "RPBE single point, with a search for lower electronic states, in the DFT code (96 atoms): 129 s on 8 vCPUs (AMD EPYC)."]}